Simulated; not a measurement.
{"material": "amorphous Al₄₉Hf₃₈Zr₁₃ oxide", "family": "amorphous high-κ oxides", "design": {"base": "Al", "second": "Hf", "second_percent": 38, "third": "Zr", "third_percent": 13, "fourth": null, "fourth_percent": 0, "nitrogen": 0}, "nominal_atomic_percent": {"Al": 17.79, "Hf": 13.79, "O": 63.7, "Zr": 4.72}, "method": "One cell of this glass, which learned potentials quenched from the melt and DFT then relaxed. One cell's values scatter about the glass's. Springs kept the hot anions from pairing. So fast a quench leaves more disorder than a real glass has, and the composition may really crystallise or unmix. VASP then calculated the cells in r²SCAN+rVV10 at one k-point, without spin. A cell counts as relaxed if no force is over 0.15 eV/Å. A learned potential proposes how the ions follow a strain or a field, and directions in which it slides are pinned. That can leave one cell's modulus a fifth too high. The moduli are Voigt's averages, an upper bound. Neighbours are counted within 1.32 times the cation's usual distance to its three nearest anions, and their means are over the cations. The mean bond length averages each kind of bond's median. The formation energy is from the elements' crystals and molecules, whose runs had their own cutoff and k-meshes, with no correction. The electrons' responses are plain r²SCAN's. The spectrum is of independent electrons on a finer mesh, with the empty bands raised by HSE06's shift. Tauc's line is fitted where α is 30,000 to 200,000 per cm, and no gap is given where it ends well below the cells' lowest transitions. The index is at 633 nm, from ε∞ in a finite field, with that spectrum's dispersion.", "check_against_measurements": {"summary": "Against measurements on dense films and bulk glasses of oxides and oxynitrides, this method's mean error, and its root-mean-square error in a change, were: density 1% low and 5% (45 cases); Young's modulus 18% low and 21% (29 cases); index 1% high and 3% (34 cases); dielectric constant κ 3% low and 37% (76 cases); Tauc gap 13% low and 23% (31 cases, and 1 with no value). Over amorphous materials of all sorts, they were 1% high and 2% for 50 bond lengths, and 1% high and 13% for 53 coordination numbers. No formation energy or thermal conductivity was compared.", "properties": {"density": {"bar": "met", "least_change_taken_as_resolved": "12%"}, "Young's modulus": {"bar": "missed, with an error in a change of 21% (23% among films), against a bar of 11% and 64% for predicting no change", "least_change_taken_as_resolved": "26%"}, "refractive index": {"bar": "missed, with an error in a change of 4.1% among films, against a bar of 3.5% and 19% for predicting no change", "least_change_taken_as_resolved": "7%"}, "dielectric constant κ": {"bar": "missed, with an error in a change of 37% (45% among films), against a bar of 15% and 90% for predicting no change", "least_change_taken_as_resolved": "57%"}, "Tauc gap": {"bar": "missed, with an error in a change of 23%, against a bar of 9% and 39% for predicting no change", "least_change_taken_as_resolved": "26%"}, "mean bond length": {"bar": "missed, with an error in a change of 2.7% among films, against a bar of 2% and 22% for predicting no change", "least_change_taken_as_resolved": "4%"}, "mean coordination number": {"bar": "missed, with an error in a change of 13% (15% among films), against a bar of 10% and 69% for predicting no change", "least_change_taken_as_resolved": "17%"}}}, "atoms_in_the_cell": {"Al": 18, "Hf": 14, "O": 65, "Zr": 5}, "density_g_per_cm3": 6.451, "youngs_modulus_gpa": 158.169, "mean_coordination": 5.676, "mean_bond_length_angstrom": 1.994, "formation_energy_ev_per_atom": -3.494, "bulk_modulus_gpa": 139.949, "shear_modulus_gpa": 60.294, "failures": [], "structure_from_the_learned_potential": {"cubic_cell_side_angstrom": 10.483, "positions_angstrom": {"Al": [[5.528, 7.217, 8.099], [7.288, 9.292, 7.623], [6.037, 1.654, 6.809], [6.842, 4.275, 3.289], [8.615, 1.726, 7.87], [7.954, 6.518, 1.553], [5.146, 6.153, 5.24], [8.628, 9.368, 2.471], [7.259, 1.399, 2.242], [1.875, 3.399, 0.53], [2.722, 8.456, 4.687], [7.806, 7.824, 5.416], [3.983, 0.191, 5.566], [5.532, 4.594, 8.251], [7.99, 5.696, 9.137], [7.595, 3.005, 0.09], [2.418, 6.089, 9.075], [10.308, 3.944, 9.287]], "Hf": [[1.515, 0.867, 3.373], [3.508, 2.065, 8.47], [3.827, 0.616, 0.962], [2.842, 5.654, 3.024], [1.512, 8.792, 1.111], [4.471, 2.698, 4.057], [9.86, 8.025, 9.529], [10.126, 1.056, 0.715], [0.311, 6.615, 6.674], [9.956, 3.754, 3.001], [8.573, 4.259, 6.279], [4.992, 5.194, 0.494], [0.97, 10.181, 7.045], [9.136, 0.267, 4.922]], "O": [[1.187, 7.483, 5.017], [3.307, 4.42, 1.509], [0.138, 9.789, 10.27], [1.893, 5.861, 7.425], [8.723, 4.325, 10.079], [7.032, 7.59, 7.103], [7.859, 9.579, 5.983], [2.21, 0.383, 8.457], [8.303, 9.271, 9.062], [1.666, 7.039, 2.254], [3.239, 9.275, 0.162], [0.136, 2.386, 4.493], [0.942, 2.758, 1.998], [5.054, 5.869, 6.948], [7.639, 0.268, 3.523], [3.529, 1.622, 2.696], [5.415, 9.914, 1.6], [1.314, 4.762, 9.937], [8.454, 1.627, 9.678], [4.487, 6.778, 1.846], [6.74, 5.208, 1.78], [5.503, 4.665, 4.349], [0.924, 5.048, 3.548], [7.01, 0.648, 7.955], [6.411, 1.692, 0.71], [6.343, 7.289, 4.53], [2.147, 9.355, 3.175], [9.729, 0.704, 6.974], [0.47, 2.472, 10.064], [3.178, 2.354, 10.423], [8.612, 2.617, 1.717], [9.976, 8.277, 1.769], [6.162, 6.218, 9.43], [2.753, 1.492, 5.071], [8.234, 10.459, 1.103], [6.194, 2.68, 2.971], [2.073, 2.898, 7.441], [0.634, 10.319, 5.067], [7.298, 4.8, 7.698], [3.729, 6.921, 4.421], [3.894, 4.948, 9.293], [4.48, 0.546, 7.236], [0.156, 8.485, 7.6], [8.283, 3.978, 4.238], [8.978, 6.465, 5.463], [9.07, 8.654, 4.12], [3.074, 4.133, 4.541], [5.101, 3.008, 7.536], [3.747, 7.449, 8.598], [7.69, 2.359, 6.361], [5.373, 1.372, 5.184], [5.777, 8.975, 8.666], [7.317, 8.052, 2.182], [4.383, 9.407, 4.374], [1.704, 0.442, 1.312], [9.214, 5.686, 2.463], [10.065, 0.371, 2.789], [9.57, 6.178, 8.315], [1.342, 7.425, 9.967], [6.1, 3.815, 9.947], [0.057, 4.672, 5.978], [2.802, 9.34, 6.311], [8.446, 6.888, 10.428], [4.749, 0.597, 9.634], [9.585, 3.263, 7.799]], "Zr": [[10.392, 7.071, 3.43], [1.56, 3.42, 5.658], [3.744, 9.44, 8.644], [5.372, 8.322, 2.886], [6.821, 0.036, 10.058]]}}, "structure_relaxed_by_dft": {"cubic_cell_side_angstrom": 10.487, "positions_angstrom": {"Al": [[5.529, 7.221, 8.092], [7.291, 9.303, 7.62], [6.039, 1.654, 6.808], [6.832, 4.271, 3.284], [8.623, 1.735, 7.867], [7.948, 6.521, 1.558], [5.151, 6.164, 5.235], [8.638, 9.377, 2.475], [7.247, 1.39, 2.245], [1.873, 3.397, 0.546], [2.725, 8.458, 4.688], [7.817, 7.84, 5.408], [3.987, 0.193, 5.575], [5.535, 4.596, 8.255], [7.992, 5.692, 9.144], [7.603, 3.011, 0.095], [2.416, 6.08, 9.068], [10.323, 3.931, 9.292]], "Hf": [[1.513, 0.868, 3.375], [3.526, 2.054, 8.491], [3.823, 0.622, 0.974], [2.842, 5.654, 3.03], [1.522, 8.787, 1.106], [4.456, 2.708, 4.054], [9.857, 8.029, 9.531], [10.131, 1.043, 0.72], [0.306, 6.625, 6.668], [9.955, 3.756, 3.016], [8.576, 4.277, 6.278], [4.986, 5.198, 0.49], [0.979, 10.193, 7.046], [9.152, 0.304, 4.921]], "O": [[1.194, 7.486, 5.012], [3.302, 4.414, 1.511], [0.143, 9.785, 10.268], [1.878, 5.83, 7.421], [8.739, 4.318, 10.077], [7.011, 7.615, 7.083], [7.901, 9.589, 5.991], [2.22, 0.371, 8.472], [8.303, 9.27, 9.069], [1.687, 7.06, 2.261], [3.264, 9.269, 0.185], [0.108, 2.375, 4.503], [0.941, 2.753, 2.017], [5.064, 5.862, 6.942], [7.644, 0.266, 3.53], [3.512, 1.628, 2.7], [5.429, 9.939, 1.611], [1.316, 4.76, 9.945], [8.455, 1.631, 9.674], [4.504, 6.772, 1.849], [6.742, 5.201, 1.773], [5.481, 4.674, 4.328], [0.921, 5.059, 3.521], [7.017, 0.65, 7.95], [6.413, 1.7, 0.704], [6.354, 7.292, 4.521], [2.172, 9.37, 3.177], [9.747, 0.718, 6.979], [0.473, 2.467, 10.083], [3.173, 2.346, 10.441], [8.61, 2.618, 1.726], [9.986, 8.284, 1.758], [6.163, 6.223, 9.424], [2.748, 1.487, 5.076], [8.237, 10.471, 1.108], [6.181, 2.674, 2.97], [2.073, 2.872, 7.462], [0.635, 10.32, 5.064], [7.302, 4.795, 7.707], [3.729, 6.923, 4.427], [3.896, 4.939, 9.292], [4.488, 0.544, 7.244], [0.176, 8.491, 7.606], [8.271, 3.981, 4.24], [8.981, 6.476, 5.481], [9.077, 8.645, 4.109], [3.049, 4.131, 4.547], [5.112, 3.004, 7.553], [3.745, 7.439, 8.591], [7.697, 2.36, 6.358], [5.365, 1.39, 5.186], [5.774, 8.978, 8.671], [7.321, 8.064, 2.176], [4.405, 9.411, 4.392], [1.697, 0.436, 1.312], [9.204, 5.692, 2.472], [10.065, 0.365, 2.788], [9.556, 6.2, 8.304], [1.348, 7.425, 9.97], [6.113, 3.824, 9.954], [0.049, 4.679, 5.946], [2.799, 9.35, 6.305], [8.445, 6.882, 10.435], [4.749, 0.597, 9.645], [9.601, 3.272, 7.793]], "Zr": [[10.401, 7.075, 3.42], [1.549, 3.418, 5.694], [3.741, 9.431, 8.666], [5.379, 8.337, 2.885], [6.821, 0.038, 10.06]]}}, "run_times": ["melt and quench on the learned potential PET-MAD-S 1.6 (with VASP's single points, to correct its pressure), 6 runs (99 to 102 atoms): 7,444 to 11,850 s each on 4 vCPUs (AMD EPYC).", "r²SCAN+rVV10 relaxation in VASP, 6 runs (99 to 102 atoms): 379 to 1,220 s each on 16 vCPUs (AMD EPYC).", "r²SCAN response to a field in VASP, 4 runs (99 to 102 atoms): 1,440 to 2,029 s each on 16 vCPUs (AMD EPYC).", "r²SCAN+rVV10 force constants in VASP, 4 runs (99 to 102 atoms): 436 to 1,321 s each on 16 vCPUs (AMD EPYC, Intel Xeon).", "r²SCAN+rVV10 elastic constants in VASP, 5 runs (99 to 102 atoms): 878 to 1,133 s each on 16 vCPUs (AMD EPYC).", "HSE06 levels in VASP, 4 runs (99 to 102 atoms): 156 to 303 s each on 16 vCPUs (AMD EPYC).", "r²SCAN optical spectrum in VASP, 4 runs (99 to 102 atoms): 506 to 950 s each on 16 vCPUs (AMD EPYC, Intel Xeon).", "r²SCAN+rVV10 elastic constants in VASP, with no result: 914 s on 16 vCPUs (AMD EPYC)."]}